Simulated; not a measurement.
{"formula": "Na2AgCrCl6", "space_group": "P2_1/c", "property": "magnetic ground state among collinear orders", "method": {"name": "r²SCAN+U (U = 1 eV on Cr)", "program": "dft", "known_error": "On oxides and halides with a U in our tests, it told rightly whether a magnet has a net moment or is an antiferromagnet in 158 of 184, missed measured ordered moments by 0.3 μB on average, and gave an order to 10 of 11 that really have none. Its competing phases and elements may have used any of our builds. Put on one zero, their energies agreed within 0.13 meV per atom in nine of ten, but about one magnetic run in fifty ended in another state."}, "notes": ["The moments are spins alone, and a site's is that within a sphere whose radius is about 0.4 of its atom's shortest bond.", "In our tests on five chlorides and bromides, the gap in r²SCAN with a U was up to 1.5 eV too narrow."], "caution": "Some of these results are doubtful; see the notes after them.", "values": {"magnetic_order": "ferromagnetic", "kind_of_order_is_decided_in_this_method": false, "net_moment_μB_per_formula_unit": 3.0, "magnetisation_T": 0.16, "site_moments_μB": {"Cr": 2.78}, "list_of_orders": [{"order": "parallel spins", "energy_meV_per_magnetic_atom": 0}, {"order": "spins opposed in all of the Cr–Cr pairs at 6.54 Å, all at 6.76 Å and none at 6.98 Å", "energy_meV_per_magnetic_atom": 0.2}, {"order": "spins opposed in none of the Cr–Cr pairs at 6.54 Å, half at 6.76 Å and none at 6.98 Å", "energy_meV_per_magnetic_atom": 0.6}, {"order": "spins opposed in all of the Cr–Cr pairs at 6.54 Å, half at 6.76 Å and none at 6.98 Å", "energy_meV_per_magnetic_atom": 0.7}]}, "structure": {"cell": {"a": 6.539, "b": 6.98, "c": 11.575, "beta": 123.84}, "sites": [["Na", "4e", 0.2141, 0.0898, 0.7479], ["Ag", "2a", 0, 0, 0], ["Cr", "2d", 0.5, 0, 0.5], ["Cl", "4e", 0.1426, 0.1747, 0.4383], ["Cl", "4e", 0.2706, 0.7101, 0.4337], ["Cl", "4e", 0.4002, 0.041, 0.2703]], "relaxed_in": "r²SCAN+U (U = 1 eV on Cr)", "starting_structure": "a calculated one from the Alexandria database"}, "ground_state": {"method": "r²SCAN+U", "program": "dft", "energy_above_hull_meV_per_atom": 9}, "notes_on_the_results": {"notes": ["By their coarse meshes of k-points, the list's energies can be several meV off.", "The lowest orders that were compared lie within 1 meV per magnetic atom of each other, so in this method the crystal would order only below about 10 K, if at all, unless other pairs of spins couple more strongly.", "The magnetic order is undecided, since the lowest states are too close to rank with confidence. One of them has opposed spins and no net moment, and the values are for another.", "This is the lowest state found from nine collinear starts. The list's distances and energies, per Cr, are from rougher runs with fewer k-points, on the structure relaxed from parallel spins. With the full k-points, and relaxed only where that promised a gain, the best other state lies 0.2 meV per Cr higher. The gap depends on the order: in r²SCAN+U and on the same k-points, another state, with opposed spins and no net moment, has a gap that is 0.09 eV wider. In the rougher runs, an opposed order at +0.7 meV per Cr has a gap in r²SCAN+U that is 0.14 eV wider than parallel spins'. The list leaves out further states, from +0.7 up."]}}